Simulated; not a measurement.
{"formula": "ZrSe", "space_group": "Pnma", "property": "shifts of the vibrations at Γ with pressure", "method": {"name": "harmonic modes at Γ, from force constants by perturbation theory in r²SCAN, in cells with 2% less and more volume, with the shape and atoms relaxed", "program": "The DFT code, with our own scripts for the modes and their slopes", "known_error": "In our only test on a metal, Sb, the slope was nearly twice the measured one, while in 14 insulators without moments, half of 62 measured slopes, all under 10 cm⁻¹ per GPa, were met within 0.4."}, "notes": ["A Grüneisen parameter is −d ln ν/d ln V, and a slope is that times the frequency over the bulk modulus, both at zero pressure and 0 K.", "In our tests, two codes' Grüneisen parameters differed by up to 0.15 for lines above 170 cm⁻¹, and mostly by up to 0.4 for those from 90 to 150, and none under 90 was compared. For a line near 90 cm⁻¹ that pressure softens fast, they were −5.9 and −4.4.", "In our tests on 20 non-magnetic metals in r²SCAN, 1.5 times the k-points along each axis changed the highest line's Grüneisen parameter by 3% or less in 18, and by 10 and 14% in the other two.", "The k-points can move a metal's low modes far: in our tests a denser mesh raised one by half in one metal, and made a large imaginary one real in another."], "caution": "Some of these results are doubtful; see the notes after them.", "structure": {"cell": {"a": 7.129, "b": 3.555, "c": 6.483}, "sites": [["Zr", "4c", 0.0063, 0.25, 0.2005], ["Se", "4c", 0.2187, 0.25, 0.5763]], "relaxed_in": "r²SCAN", "starting_structure": "a guess, made by putting other elements into a known structure and scaling its cell"}, "values": {"highest_mode_slope_cm-1_per_GPa": 3.5, "highest_mode_gruneisen_parameter": 1.71, "least_gruneisen_parameter_of_modes_from_50_cm-1": 0.5, "modes": [{"frequency_cm-1": 105, "symmetry": "B1g", "allowed_in": "Raman", "gruneisen_parameter": 0.5, "slope_cm-1_per_GPa": 0.5, "kinetic_energy_and_motion": "Zr 54%, Se 46%"}, {"frequency_cm-1": 125, "symmetry": "Ag", "allowed_in": "Raman", "gruneisen_parameter": 1.1, "slope_cm-1_per_GPa": 1.3, "kinetic_energy_and_motion": "Se 69%, Zr 31%"}, {"frequency_cm-1": 138, "symmetry": "B2g", "allowed_in": "Raman", "gruneisen_parameter": 0.6, "slope_cm-1_per_GPa": 0.7, "kinetic_energy_and_motion": "Se 61%, Zr 39%"}, {"frequency_cm-1": 142, "symmetry": "B1u", "allowed_in": "infrared", "gruneisen_parameter": 2.8, "slope_cm-1_per_GPa": 3.5, "kinetic_energy_and_motion": "Se 65%, Zr 35%"}, {"frequency_cm-1": 145, "symmetry": "B3u", "allowed_in": "infrared", "gruneisen_parameter": 1.7, "slope_cm-1_per_GPa": 2.2, "kinetic_energy_and_motion": "Zr 89%"}, {"frequency_cm-1": 150, "symmetry": "Au", "allowed_in": "neither Raman nor infrared", "gruneisen_parameter": 1.8, "slope_cm-1_per_GPa": 2.5, "kinetic_energy_and_motion": "Zr 91%"}, {"frequency_cm-1": 152, "symmetry": "Ag", "allowed_in": "Raman", "gruneisen_parameter": 1.5, "slope_cm-1_per_GPa": 2.1, "kinetic_energy_and_motion": "Se 67%, Zr 33%"}, {"frequency_cm-1": 155, "symmetry": "B3g", "allowed_in": "Raman", "gruneisen_parameter": 1.6, "slope_cm-1_per_GPa": 2.3, "kinetic_energy_and_motion": "Zr 98%"}, {"frequency_cm-1": 161, "symmetry": "B3g", "allowed_in": "Raman", "gruneisen_parameter": 1.3, "slope_cm-1_per_GPa": 1.9, "kinetic_energy_and_motion": "Se 98%"}, {"frequency_cm-1": 166, "symmetry": "Au", "allowed_in": "neither Raman nor infrared", "gruneisen_parameter": 1.3, "slope_cm-1_per_GPa": 1.9, "kinetic_energy_and_motion": "Se 91%"}, {"frequency_cm-1": 183, "symmetry": "B3u", "allowed_in": "infrared", "gruneisen_parameter": 2.2, "slope_cm-1_per_GPa": 3.6, "kinetic_energy_and_motion": "Se 81%, Zr 19%"}, {"frequency_cm-1": 189, "symmetry": "B2g", "allowed_in": "Raman", "gruneisen_parameter": 2.12, "slope_cm-1_per_GPa": 3.6, "kinetic_energy_and_motion": "Se 74%, Zr 26%"}, {"frequency_cm-1": 189, "symmetry": "B2u", "allowed_in": "infrared", "gruneisen_parameter": 1.42, "slope_cm-1_per_GPa": 2.4, "kinetic_energy_and_motion": "Se 54%, Zr 46%; stretches Zr–Se"}, {"frequency_cm-1": 196, "symmetry": "Ag", "allowed_in": "Raman", "gruneisen_parameter": 1.14, "slope_cm-1_per_GPa": 2.0, "kinetic_energy_and_motion": "Zr 75%, Se 25%"}, {"frequency_cm-1": 197, "symmetry": "B1g", "allowed_in": "Raman", "gruneisen_parameter": 1.68, "slope_cm-1_per_GPa": 3.0, "kinetic_energy_and_motion": "Se 54%, Zr 46%; stretches Zr–Se"}, {"frequency_cm-1": 201, "symmetry": "B1u", "allowed_in": "infrared", "gruneisen_parameter": 1.74, "slope_cm-1_per_GPa": 3.2, "kinetic_energy_and_motion": "Zr 70%, Se 30%; stretches Zr–Se"}, {"frequency_cm-1": 212, "symmetry": "B2g", "allowed_in": "Raman", "gruneisen_parameter": 0.88, "slope_cm-1_per_GPa": 1.7, "kinetic_energy_and_motion": "Zr 73%, Se 27%"}, {"frequency_cm-1": 225, "symmetry": "B1u", "allowed_in": "infrared", "gruneisen_parameter": 1.34, "slope_cm-1_per_GPa": 2.7, "kinetic_energy_and_motion": "Se 59%, Zr 41%; stretches Zr–Se"}, {"frequency_cm-1": 228, "symmetry": "B2g", "allowed_in": "Raman", "gruneisen_parameter": 1.81, "slope_cm-1_per_GPa": 3.7, "kinetic_energy_and_motion": "Zr 62%, Se 38%; stretches Zr–Se"}, {"frequency_cm-1": 228, "symmetry": "B3u", "allowed_in": "infrared", "gruneisen_parameter": 1.68, "slope_cm-1_per_GPa": 3.5, "kinetic_energy_and_motion": "Se 62%, Zr 38%; stretches Zr–Se"}, {"frequency_cm-1": 230, "symmetry": "Ag", "allowed_in": "Raman", "gruneisen_parameter": 1.71, "slope_cm-1_per_GPa": 3.5, "kinetic_energy_and_motion": "Zr 61%, Se 39%; stretches Zr–Se"}], "bulk_modulus_GPa": 111, "percent_change_of_axes_for_1_percent_of_volume": {"a": 0.19, "b": 0.39, "c": 0.42}}, "ground_state": {"method": "r²SCAN", "program": "dft", "energy_above_hull_meV_per_atom": 82, "magnetic_order": "none"}, "notes_on_the_results": {"notes": ["If it's really a metal, free electrons largely hide the infrared lines.", "A separate calculation of its harmonic spectrum, by frozen waves, found no imaginary mode at its own wavevectors.", "The remaining notes are on the crystal's structure and ground state.", "The crystal lies 82 meV per atom above another structure of this formula, one from the Materials Project in space group P-6m2."]}, "run_times": {"this_property": ["r²SCAN relaxation in a fixed cell, 8 runs (8 atoms, 500 k-points): from 13 s to 29 s (both of those: 4 steps) on 16 vCPUs, summing to 2.5 min.", "r²SCAN DFPT Γ-point phonons with their ground state, 3 runs (8 atoms, 500 k-points): 9.3 to 12 min each on 16 vCPUs (Intel Xeon), summing to 34 min.", "Together these used 9.7 vCPU-hours."]}}